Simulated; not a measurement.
{"formula": "Ag2CdCl6", "space_group": "P2_1/c", "property": "Bader charges", "method": {"name": "r²SCAN+rVV10, with Bader's analysis of the density", "program": "our DFT code", "known_error": "In our tests on over 100 crystals, our DFT code's and VASP's mean charges of an element differed by 0.01 e in the median, and by about 0.3 e at most, in perchlorates, where our DFT code's match a calculation with all the electrons."}, "notes": ["A Bader charge is not an oxidation state: in a salt it's usually smaller, and in an alloy it also counts how the atoms share the space.", "Our own script averages the atoms' charges, and gives any maximum of the density on a bond between two like atoms of a non-metal or metalloid to those atoms.", "The remaining notes are on the crystal's structure and ground state.", "r²SCAN+rVV10 can choose the wrong magnetic order, or give one to a crystal that really has none."], "caution": "The crystal's structure or ground state is in some doubt; see the notes after the results.", "structure": {"cell": {"a": 6.473, "b": 5.858, "c": 12.566, "beta": 115.44}, "sites": [["Ag", "4e", 0.33, 0.0026, 0.8272], ["Cd", "2a", 0, 0, 0], ["Cl", "4e", 0.0351, 0.251, 0.3408], ["Cl", "4e", 0.3128, 0.7447, 0.4834], ["Cl", "4e", 0.3613, 0.2431, 0.1766]], "relaxed_in": "r²SCAN+rVV10", "starting_structure": "a calculated one from the Alexandria database"}, "values": {"mean_charges_e": {"Ag": 0.85, "Cd": 1.21, "Cl": -0.49}, "mean_basin_volumes_Å3": {"Ag": 16.5, "Cd": 16.1, "Cl": 27.6}}, "ground_state": {"method": "r²SCAN+rVV10", "program": "our DFT code", "energy_above_hull_meV_per_atom": 24, "magnetic_order": "antiferromagnetic"}, "notes_on_the_results": {"notes": ["The remaining notes are on the crystal's structure and ground state.", "In r²SCAN+rVV10, a gap as narrow as this crystal's is often half the real one, or less."]}, "run_times": {"this_property": ["Our DFT code, r²SCAN+rVV10 single point with Bader charges (36 atoms, 112 k-points, spin-polarised): 6.9 min on 16 vCPUs (Intel Xeon)."]}}